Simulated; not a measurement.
{"step": "CHCHCHC* → CHCHC* + CH*", "face": "CoSi(100)", "about": "Part of a network of reactions for the thermal atomic layer deposition of CoSi on itself. The slab was cut from the crystal at rev-vdW-DF2's lattice (a = 4.419 Å), and is 7.5 Å thick, with its lowest 50% of atoms held and Co and Si outermost. In rev-vdW-DF2 it had the lowest surface energy, by only 1 to 3%, of 29 endings of 6 low-index faces that aren't polar, each in its smallest cell, at chemical potentials midway between those of the film's equilibria with its two neighbouring solids. In rev-vdW-DF2's tests of this slab with Cl, CO and an adatom, a finer k-mesh than the energies' moved an energy of adsorption by up to 0.008 eV (0.5%), a wider cell (where the site was the same) by 0.005 eV (0.3%), and more held layers by 0.01 eV (0.7%), where the percentages are of those energies' mean size. The clean slab has no moment in rev-vdW-DF2, but r²SCAN+rVV10 has a magnetic state that is 20 meV an atom lower, which isn't used.", "method": "Plane-wave PAW DFT in our DFT code. rev-vdW-DF2 made the structures and vibrations, from starts that learned potentials proposed, and r²SCAN+rVV10, optB88-vdW and RPBE are single points on those structures. optB88-vdW is close kin to rev-vdW-DF2, so their agreement shows little, and RPBE has no dispersion, so it binds large fragments too weakly. A star marks what is adsorbed. Each fragment is alone in its cell on a clean face, where a film that grows is crowded and rough. Energies are electronic, with no zero-point energy unless they say so. The slab is Co48Si48, with its lowest 48 atoms held, in a cell of 1.17 nm² by 25 Å, with a dipole correction. Its k-mesh is 2×2 shifted for structures and 3×3 for energies, which are extrapolated from a Gaussian smearing of 0.2 eV. Each energy had a search for lower electronic states. rev-vdW-DF2's also tested for a magnet, and the other methods have spin only where it found one. Wavenumbers are with the slab held still, so by the reduced mass the stretch of a bond to one of its atoms is too low, by up to about half where that atom is much the lighter. Reactants and products are each at their lowest found, and apart, from runs that aren't among those timed here. Atoms count as bonded within 1.22 times the sum of their covalent radii plus 0.1 Å, and hollows of different stacking aren't told apart.", "search": "The learned potential PET-MAD began 18 scans and 40 guesses with the bonds half made, and refined the lowest, which it also tried at 24 other places. Another learned potential climbed from 32 copies of the lowest tops. DFT tried 1 of the lowest paths, and a lower one may exist. Moves between sites and conformers are taken to be faster than the step. One calculator jumped between all these structures, which is the likely cause of any warning on its trajectory's energy.", "known_errors": ["Against 15 barriers of small molecules on Ru, Rh, Ir and NiAl, derived from measurements (three are those of functionals that match molecular beams, one of them RPBE), the mean absolute error was 0.41 eV (46% of the mean size) in rev-vdW-DF2, 0.50 (55%) in r²SCAN+rVV10, 0.35 (39%) in optB88-vdW and 0.16 (18%) in RPBE. On average rev-vdW-DF2 put the 7 from the gas 0.56 eV (77%) too low, the 5 splittings on the surface 0.29 eV (31%) too low and the 3 recombinations 0.28 eV (22%) too high. In rev-vdW-DF2, 29 differences between them of over 0.2 eV (0.87 on average) were 58% off, and 86% had the right sign. So rev-vdW-DF2 missed our pass mark (0.2 eV and 25%, with differences under 50% off and 85% right in sign). RPBE met it. Trends between faces are barely tested. No measured case had a halogen, a precursor or a large ligand, or was on Mo or a silicide.", "A random 162 steps were searched again on PET-MAD alone, about three times as hard and from another seed. In rev-vdW-DF2 its top was over 0.1 eV lower (about 14% of a typical barrier) in 24, and that much higher in 11. Only 10 of the lower ones were converged saddles that lead to the products, and those were at most 0.5 eV lower.", "As a test of the program alone, VASP made r²SCAN+rVV10 single points on the same structures for 1099 steps of smaller fragments without spin. Its barriers differed from our DFT code's by a mean 0.004 eV (0.6% of their mean size), and by at most 0.03."], "outcome": "The top is a saddle that was converged on DFT's forces, with a negative curvature along its mode. DFT relaxations from its two sides gave the structures before and after it. Those could stop at 0.05 eV/Å, so either may be a shelf and no true minimum.", "top_above_the_reactants_eV": {"rev-vdW-DF2": 1.5, "r²SCAN+rVV10": 1.53, "optB88-vdW": 1.45, "RPBE": 1.46, "range": "0.08 eV, 5% of their mean size (0.08 eV without RPBE)"}, "reaction_energy_eV": {"rev-vdW-DF2": 0.61, "r²SCAN+rVV10": 0.52, "optB88-vdW": 0.63, "RPBE": 0.5, "range": "0.13 eV, 23% of their mean size (0.11 eV without RPBE)", "signs": "agree"}, "rates": {"about": "By transition-state theory, at kT/h over the highest in free energy of the top and the two sides, with no tunnelling, diffusion or count of equivalent paths. Where two fragments meet, a constant is per site, and is to be multiplied by both coverages. The adsorbate's atoms vibrate harmonically on a rigid slab, with imaginary modes and those under 50 cm⁻¹ raised to that, which understates the entropy of what is loosely bound.", "°C": [200, 300, 400], "forward": {"rev-vdW-DF2_zero_point_change_to_the_top_eV": -0.09, "rev-vdW-DF2_prefactor_over_the_top_at_300_°C_per_s": "1.8e+13", "log10_rate_constant_per_s": {"rev-vdW-DF2": [-1.8, 0.9, 2.8], "r²SCAN+rVV10": [-2.2, 0.6, 2.5], "optB88-vdW": [-1.3, 1.3, 3.2], "RPBE": [-1.4, 1.2, 3.1], "range": [0.9, 0.7, 0.7], "range_without_RPBE": [0.9, 0.7, 0.7]}}, "backward": {"rev-vdW-DF2_zero_point_change_to_the_top_eV": -0.02, "rev-vdW-DF2_prefactor_over_the_top_at_300_°C_per_s": "8.6e+12", "log10_rate_constant_per_s": {"rev-vdW-DF2": [3.7, 5.3, 6.5], "r²SCAN+rVV10": [2.3, 4.2, 5.5], "optB88-vdW": [4.3, 5.9, 6.9], "RPBE": [2.9, 4.7, 6.0], "range": [2.0, 1.7, 1.4], "range_without_RPBE": [2.0, 1.7, 1.4]}}}, "in_rev-vdW-DF2": {"apart": {"CHCHCHC*": "C to 2 Co and 2 Si; C to 1 Co (×2); C to 1 Co and 1 Si", "CH*": "C to 2 Co and 2 Si", "CHCHC*": "C to 2 Co and 2 Si; C to 1 Co; C to 1 Co and 1 Si"}, "along_the_path": {"before": {"eV_against_the_top_on_the_structures_mesh": -1.25, "parting_C4–C6_Å": 1.44, "bonded": "C to 2 Co and 2 Si; C to 1 Co; C to 1 Co and 1 Si"}, "top": {"eV_against_the_top_on_the_structures_mesh": 0.0, "parting_C4–C6_Å": 2.04, "bonded": "C to 2 Co and 2 Si; C to 1 Co; C to 1 Co and 2 Si"}, "after": {"eV_against_the_top_on_the_structures_mesh": -0.6, "parting_C4–C6_Å": 2.9, "bonded": "C to 2 Co and 2 Si (×2); C to 1 Co"}}, "at_the_top": {"bonds_to_the_slab_Å": {"C1–Si(s)": [1.82, 1.93], "C1–Co(s)": [2.19, 2.26], "C4–Co(s)": [1.94], "C6–Si(s)": [1.83, 2.19], "C6–Co(s)": [1.89]}, "own_bonds_Å": {"C1–C2": 1.45, "C2–H3": 1.1, "C2–C4": 1.38, "C4–H5": 1.09, "C6–H7": 1.09}, "bader_charge_e": -2.72, "bader_charges_e": {"C1": -1.53, "C2": -0.0, "H3": 0.03, "C4": -0.19, "H5": 0.03, "C6": -1.14, "H7": 0.08}, "work_function_eV": {"clean": 4.79, "with_it": 4.52}, "d_band_centre_of_the_bonded_atoms_when_clean_eV": -1.15, "largest_move_of_a_slab_atom_Å": 0.32, "wavenumbers_cm-1": "449i 159 283 305 384 421 515 553 626 746 756 770 872 929 1080 1147 1246 1377 2992 3047 3054", "structure_Å": "C1 0.00 0.00 0.64; C2 -0.26 -0.75 1.86; H3 -0.02 -0.29 2.83; C4 -0.67 -2.07 1.81; H5 -0.70 -2.64 2.74; C6 -2.43 -2.75 1.03; H7 -2.80 -3.29 1.91; Co(s) -1.57 -0.17 -0.88; Si(s) 0.56 -1.17 -0.78; Si(s) 0.01 1.75 0.12; Co(s) 2.12 0.43 -0.02; Co(s) -0.83 -2.82 0.03; Si(s) -2.57 -4.20 -0.60; Si(s) -3.24 -1.39 0.10"}}, "run_times": ["a search for a fragment's poses with the learned potential PET-MAD (103 atoms): 758 s on 16 vCPUs (AMD EPYC).", "a search for a step's saddles with the learned potential PET-MAD (103 atoms): 881 s on 16 vCPUs (AMD EPYC).", "rev-vdW-DF2 search for a saddle and its ends in our DFT code, with the learned potential PET-MAD choosing the steps (103 atoms): 548 s on 16 vCPUs (AMD EPYC).", "rev-vdW-DF2 relaxation of a slab in our DFT code (96 atoms): 26 s on 16 vCPUs (AMD EPYC).", "rev-vdW-DF2 single point on a slab in our DFT code, with a search for lower electronic states, 3 runs (96 to 103 atoms): 18 to 801 s each on 16 vCPUs (AMD EPYC).", "r²SCAN+rVV10 single point on a slab in our DFT code, with a search for lower electronic states, 2 runs (96 to 103 atoms): 173 to 214 s each on 16 vCPUs (AMD EPYC).", "optB88-vdW single point on a slab in our DFT code, with a search for lower electronic states, 2 runs (96 to 103 atoms): 42 to 96 s each on 16 vCPUs (AMD EPYC).", "RPBE single point on a slab in our DFT code, with a search for lower electronic states, 2 runs (96 to 103 atoms): 36 to 61 s each on 16 vCPUs (AMD EPYC).", "searches for saddles and their ends with a learned potential, and not DFT (103 atoms): 21 s on one shared H100.", "rev-vdW-DF2 force constants of an adsorbate by finite differences in our DFT code, 2 runs (103 atoms): 475 to 964 s each on 16 vCPUs (AMD EPYC)."]}